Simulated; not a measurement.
{"formula": "MgCuSn2P4", "space_group": "I-4", "property": "electric field gradients and quadrupole couplings", "method": {"name": "r²SCAN", "program": "dft", "known_error": "In our tests on 74 crystals, 83 quadrupole couplings of various elements lay typically 10% from the measured ones, and within 25% four times in five, though small ones can be far off."}, "notes": ["The gradients are for atoms at rest. Vzz is the tensor's principal value of largest size. A coupling is the size of eQVzz/h, for the isotope's tabulated quadrupole moment Q (Stone, IAEA, INDC(NDS)-0833, 2021). A site's number counts its element's sites in the structure's order.", "Spin–orbit coupling is left out, which can move the gradients at and beside Sn. In our tests it moved some heavy elements' by next to nothing, and Bi's in Bi₂Se₃ by over half.", "The remaining notes are on the crystal's structure and ground state.", "r²SCAN puts grey tin, the reference for Sn, about 0.1 eV per atom too far below white tin, the metal (against the real difference in Mehl et al., arXiv:2010.07168). So a metal's formation energy can be about 0.1 eV too high for each Sn atom, as our fit to measured intermetallics also finds, with a wide scatter. That changes its energy above the hull only where elemental Sn is a competing phase."], "caution": "Some of these results are doubtful; see the notes after them.", "structure": {"cell": {"a": 5.692, "c": 11.374}, "sites": [["Mg", "2a", 0, 0, 0], ["Cu", "2c", 0, 0.5, 0.25], ["Sn", "2b", 0, 0, 0.5], ["Sn", "2d", 0, 0.5, 0.75], ["P", "8g", 0.2311, 0.269, 0.1333]], "relaxed_in": "r²SCAN", "starting_structure": "a calculated one from the Open Quantum Materials Database"}, "values": {"sites": {"Mg": {"Vzz_1e21_V_per_m2": -0.15, "asymmetry": 0.0, "isotope": "25Mg", "quadrupole_coupling_size_MHz": 0.721, "highest_NQR_line_MHz": 0.216}, "Cu": {"Vzz_1e21_V_per_m2": 0.7, "asymmetry": 0.0, "Vzz_axis": "along c", "isotope": "63Cu", "quadrupole_coupling_size_MHz": 3.73, "highest_NQR_line_MHz": 1.86}, "Sn1": {"Vzz_1e21_V_per_m2": -1.93, "asymmetry": 0.0}, "Sn2": {"Vzz_1e21_V_per_m2": 1.66, "asymmetry": 0.0}, "P": {"Vzz_1e21_V_per_m2": -7.71, "asymmetry": 0.6}}}, "ground_state": {"method": "r²SCAN", "program": "dft", "energy_above_hull_meV_per_atom": 90, "magnetic_order": "none"}, "notes_on_the_results": {"notes": ["By Löwdin's projections, Cu's d orbitals hold 9.65 electrons, and dxy + dx²−y² − (dxz + dyz)/2 − dz² is +0.01, with z along the axis of Vzz. These counts move charge from anions to cations, so they compare only between sites with like neighbours, and to about 0.03 electron. A positive imbalance makes Vzz more positive, but uneven p orbitals, which aren't counted, often outweigh it.", "At Mg, Sn1, Sn2 and P, a coarser mesh of k-points may change the gradient by up to a quarter, or by 0.04 × 10²¹ V/m² where it is small."]}, "run_times": {"this_property": ["r²SCAN single point with electric field gradients, 2 runs (8 atoms): 15 s (2,000 k-points) and 17 s (1,024 k-points) on 16 vCPUs.", "r²SCAN single point (8 atoms, 432 k-points): 49 s on 4 vCPUs (Intel Xeon).", "Together these used 12 vCPU-minutes."]}}